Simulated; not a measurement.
{"formula": "Li2FeCl4", "space_group": "Imma", "property": "effective masses", "method": {"name": "r²SCAN+U without spin–orbit coupling or phonons, as the bare bands' conductivity masses, averaged over each edge's carriers at 300 K", "program": "The DFT code and BoltzTraP2 26.3.1"}, "notes": ["A carrier's mass is the harmonic mean over directions.", "The distance to the next band is the least at one k-point, among the states within 0.1 eV of the edge.", "The moments are held in their order, which a real crystal may have lost at 300 K. Another order, even of nearly the same energy, can halve or double a heavy mass.", "Values are capped at 50 mₑ. A heavier mass is only rough, and the interpolation's noise can make it far too light.", "These masses can depend strongly on the U, and with the same U two codes differed by a quarter in one of our tests. Real carriers in such a crystal may hop as small polarons, which are left out.", "The remaining notes are on the crystal's structure and ground state.", "In our tests on five chlorides and bromides, the gap in r²SCAN with a U was up to 1.5 eV too narrow.", "r²SCAN+U can choose the wrong magnetic order, or give one to a crystal that really has none."], "caution": "Some of these results are doubtful; see the notes after them.", "structure": {"cell": {"a": 7.353, "b": 7.448, "c": 10.241}, "sites": [["Li", "4c", 0.25, 0.25, 0.25], ["Li", "4e", 0, 0.25, 0.6358], ["Fe", "4a", 0, 0, 0], ["Cl", "8h", 0, 0.0142, 0.2373], ["Cl", "8i", 0.2346, 0.25, 0.0004]], "relaxed_in": "r²SCAN+U (U = 2.5 eV on Fe)", "starting_structure": "a calculated one from the Materials Project"}, "values": {"electron_mass_mₑ": 19, "electron_masses_by_direction_mₑ": {"along b": 6.4, "along a": "over 50", "along c": "over 50"}, "electron_density_of_states_mass_mₑ": 12, "effective_density_of_conduction_states_at_300_K_per_cm3": 1.1e+21, "distance_to_the_next_conduction_band_of_its_spin_eV": 0.0, "hole_mass_mₑ": 23, "hole_masses_by_direction_mₑ": {"along b": 8.8, "along a": "over 50", "along c": "over 50"}, "hole_density_of_states_mass_mₑ": 20, "effective_density_of_valence_states_at_300_K_per_cm3": 2.2e+21, "distance_to_the_next_valence_band_of_its_spin_eV": 0.0}, "ground_state": {"method": "r²SCAN+U", "program": "dft", "energy_above_hull_meV_per_atom": 0, "magnetic_order": "antiferromagnetic"}, "notes_on_the_results": {"notes": ["Electrons: 6.40 mₑ along b, 200 along a and 3100 along c, with a harmonic mean of 18.5. Their density-of-states mass, with all bands and valleys, is 12.3 mₑ. At the edge's own wavevector, the next band of its spin lies 0.08 eV higher. Among the states within 0.1 eV of the edge, that vertical distance falls to zero.", "Holes: 8.82 mₑ along b, 53 along a and over 5200 along c, with a harmonic mean of 22.6. Their density-of-states mass, with all bands and valleys, is 19.5 mₑ. At the edge's own wavevector, the next band of its spin lies 0.09 eV lower. Among the states within 0.1 eV of the edge, that vertical distance falls to zero.", "The magnetic cell is twice as large as the crystal's primitive cell. That folds the bands, so the next band can be the same one, brought from another wavevector.", "The interpolation failed our checks on a uniform k-mesh of 96 points, so these masses are from one of 280, with any finer points near the band edges."], "on_the_method": {"known_error": "We have no test on magnets or on bands as narrow as its electrons' and holes', whose masses depend strongly on the functional and the U, and whose real carriers often hop as small polarons."}}, "run_times": {"this_property": ["r²SCAN+U single point with band energies, 12 runs (28 atoms, 72 k-points, spin-polarised): from 20 s (bands at 1 k-point) to 3.1 min (bands at 320 k-points) on 16 vCPUs, summing to 16 min.", "BoltzTraP2, band interpolation and Boltzmann transport, 2 runs (28 atoms, 16 bands): 6 s (315 irreducible k-points) and 8 s (482 irreducible k-points) on 4 vCPUs (AMD EPYC).", "Together these used 4.3 vCPU-hours."]}}